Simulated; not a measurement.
{"formula": "Ca6Ge2ON", "space_group": "Fm-3m", "property": "orbital make-up of the electronic states", "method": {"name": "r²SCAN, with Löwdin's projections of the states", "program": "our DFT code", "known_error": "In our tests on 61 crystals, our DFT code and VASP agreed within 0.05 eV on a centre and 1 point on a share nine times in ten, but another choice of orbitals often changes a share by 10 to 60% of itself, and typically moves a centre by 0.1 eV, or by 0.3 for an early metal's d and 0.7 for a metal's p."}, "notes": ["Our DFT code projects the states on free atoms' orbitals, made orthogonal by Löwdin's method, and our own script averages over energy, so counts and shares are approximate.", "A shell's centre is the mean energy of the middle 80% of its filled states, over all its element's atoms, and its marks are the means around their 10% and 90% points. Its count includes its share of the bonds, so a formally empty shell has one too.", "What a shell has below the lowest energy that is counted, as in the 2s bands of N, O and F, is left out, so its count can be short.", "Energies are from the Fermi level, and states are counted down to −12 eV, or −17 for Ge 4s. A shell may have gaps between its marks, so its centre is a mean and needn't be a level. Weight in a distant band can pull a mark far out, and the centre too.", "Densities of states are of both spins, and are converged to about 5%, except beside narrow peaks and in dips. Those at the Fermi level are averaged over about 0.1 eV, so beside a steep edge they take in its tail.", "The rest of the states lies in shells that aren't named, such as most elements' outer s, or in no orbital, as between the atoms. Most metals' empty p shells aren't projected on, so their neighbours' counts and shares take in part of that weight.", "The empty d shell of Ca is projected on for the shares, and not for the counts.", "The d shell of Ca is wide enough to take in part of the neighbours' states, so its weight at the Fermi level can be too high."], "values": {"filled_shells": {"Ge 4s": {"electrons_per_atom": 1.7, "centre_eV": -7.14, "lower_mark_eV": -7.4, "upper_mark_eV": -6.4}, "Ge 4p": {"electrons_per_atom": 4.2, "centre_eV": -0.78, "lower_mark_eV": -1.9, "upper_mark_eV": -0.1}, "O 2p": {"electrons_per_atom": 5.4, "centre_eV": -3.98, "lower_mark_eV": -4.1, "upper_mark_eV": -3.2}, "N 2p": {"electrons_per_atom": 4.9, "centre_eV": -1.62, "lower_mark_eV": -2.1, "upper_mark_eV": -0.9}}, "states_at_the_fermi_level_per_eV_per_atom": 0.48, "mean_states_per_eV_per_atom_in_ranges_from_the_fermi_level": {"−1.5 to 0 eV": 0.68, "−0.3 to 0 eV": 0.83, "0 to 0.3 eV": 0.25, "0 to 1.5 eV": 0.069}, "shares_at_the_fermi_level_percent": {"Ge 4p": 60, "Ca 3d": 34, "N 2p": 2, "O 2p": 1, "the rest": 3}, "states_at_the_fermi_level_per_eV_per_atom_of_its_element": {"Ca 3d": 0.28, "Ge 4s": 0.005, "Ge 4p": 1.45, "O 2p": 0.027, "N 2p": 0.074}}, "structure": {"cell": {"a": 9.49}, "sites": [["Ca", "24e", 0.2519, 0, 0], ["Ge", "8c", 0.25, 0.25, 0.25], ["O", "4a", 0, 0, 0], ["N", "4b", 0.5, 0.5, 0.5]], "relaxed_in": "r²SCAN", "starting_structure": "a calculated one from the Alexandria database"}, "ground_state": {"method": "r²SCAN", "program": "our DFT code", "energy_above_hull_meV_per_atom": 0, "magnetic_order": "none"}, "notes_on_the_results": {"notes": ["Within 1.5 eV of the Fermi level the density of states, per eV and atom and averaged over about 0.1 eV, is highest (0.98) at −0.85 eV. It stays above half of that from −1.18 to −0.03 eV. Unaveraged, it is under 0.002, as in a gap or a very light band, from about +0.79 to +1.34 eV."]}, "run_times": {"this_property": ["Our DFT code, r²SCAN single point with density of states, 2 runs (10 atoms, 7×7×7 k-mesh, 12×12×12 k-mesh for the density of states): 27 to 28 s each on 4 vCPUs (AMD EPYC).", "Of these, the runs added for the analysis of the shells (methods run: r²SCAN) used 1.8 vCPU-minutes.", "Of these, the runs added for the analysis of the Fermi level (methods run: r²SCAN) used 1.9 vCPU-minutes.", "A calculation may also rest on runs that weren't added for it."]}}